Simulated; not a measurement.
{"formula": "Cs4Ge(P2Se6)2", "space_group": "Pca2_1", "property": "relaxed structure and ground state", "method": {"name": "RPBE", "program": "dft", "in_general": "The crystal is relaxed with density functional theory in a plane-wave PAW code, using RPBE, a GGA functional, with spin. DFT starts from a learned potential's guess (PET-MAD or PET-OMat) where that lies near the starting structure, and from the starting structure too where the guess goes far. A few collinear magnetic orders are tried wherever a moment survives, and the relaxation keeps the starting symmetry unless such an order lowers it. All this is at 0 K, for perfectly ordered crystals, without zero-point energy, spin–orbit coupling, a Hubbard U or long-range dispersion forces."}, "values": {"volume_Å3_per_atom": 42.35, "density_g_per_cm3": 3.13, "formation_energy_eV_per_atom": -0.569, "band_gap_eV": 1.57, "least_direct_gap_eV": 1.57, "magnetic_order": "none"}, "structure": {"cell": {"a": 16.067, "b": 8.446, "c": 26.213}, "sites": [["Cs", "4a", 0.0407, 0.2017, 0], ["Cs", "4a", 0.1301, 0.2949, 0.3977], ["Cs", "4a", 0.1774, 0.7023, 0.1131], ["Cs", "4a", 0.1647, 0.7025, 0.7755], ["Ge", "4a", 0.0707, 0.1835, 0.6926], ["P", "4a", 0.0492, 0.7271, 0.2994], ["P", "4a", 0.0829, 0.2192, 0.8338], ["P", "4a", 0.0969, 0.3427, 0.5621], ["P", "4a", 0.1952, 0.1466, 0.5812], ["Se", "4a", 0.0076, 0.7517, 0.0193], ["Se", "4a", 0.0525, 0.9173, 0.2341], ["Se", "4a", 0.0551, 0.4929, 0.2659], ["Se", "4a", 0.0565, 0.4271, 0.6441], ["Se", "4a", 0.1096, 0.9822, 0.6319], ["Se", "4a", 0.0841, 0.9894, 0.8698], ["Se", "4a", 0.1212, 0.4175, 0.8811], ["Se", "4a", 0.1412, 0.7931, 0.3553], ["Se", "4a", 0.2034, 0.2391, 0.1262], ["Se", "4a", 0.159, 0.5422, 0.5268], ["Se", "4a", 0.1693, 0.2299, 0.7608], ["Se", "4a", 0.222, 1.0126, 0.5131]], "relaxed_in": "RPBE", "starting_structure": "a measured one from the Crystallography Open Database", "before_relaxation": {"space_group": "Pca2_1", "cell": {"a": 14.327, "b": 7.62, "c": 24.63}, "sites": [["Cs", "4a", 0.0363, 0.2344, 0], ["Cs", "4a", 0.1244, 0.2697, 0.3919], ["Cs", "4a", 0.1746, 0.6824, 0.1248], ["Cs", "4a", 0.1786, 0.7171, 0.7658], ["Ge", "4a", 0.0769, 0.171, 0.6918], ["P", "4a", 0.0463, 0.7279, 0.3031], ["P", "4a", 0.0986, 0.227, 0.8364], ["P", "4a", 0.107, 0.3333, 0.557], ["P", "4a", 0.2048, 0.1121, 0.5775], ["Se", "4a", 0.016, 0.7567, 0.0166], ["Se", "4a", 0.0549, 0.942, 0.2383], ["Se", "4a", 0.0585, 0.4813, 0.2611], ["Se", "4a", 0.0685, 0.4373, 0.6419], ["Se", "4a", 0.1035, 0.9426, 0.6289], ["Se", "4a", 0.1048, 0.9812, 0.8769], ["Se", "4a", 0.1333, 0.4567, 0.8819], ["Se", "4a", 0.1405, 0.7816, 0.3674], ["Se", "4a", 0.1859, 0.1972, 0.1306], ["Se", "4a", 0.1874, 0.5293, 0.5173], ["Se", "4a", 0.1914, 0.2223, 0.7592], ["Se", "4a", 0.2369, 0.982, 0.5041]]}}, "measured": ["The calculation began from the structure of COD 4119043 (Morris et al., Journal of the American Chemical Society, 2012, doi:10.1021/ja309386e)."], "notes_on_the_results": {"notes": ["Relaxed Cs₄Ge(P₂Se₆)₂: space group Pca2_1, 84 atoms in the primitive cell, 42.35 Å³ per atom, 3.13 g/cm³", "Neighbours: Cs1 has 10 Se at 3.83 to 4.79 Å [1 more Se at 5.15 Å]. Cs2 has 8 Se at 3.90 to 4.39 Å [2 more Se at 4.73 to 4.85 Å]. Cs3 has 7 Se at 3.70 to 4.19 Å [1 more Se at 4.57 Å]. Cs4 has 8 Se at 3.70 to 4.53 Å [2 more Se at 4.84 to 4.87 Å]. Ge has 4 Se (2 at 2.41, 1 at 2.42 and 1 at 2.43 Å) [GeSe₄ tetrahedron, angles 105 to 117°]. P1, P2, P3 and P4 have 3 Se at 2.15 to 2.36 Å and 1 P at 2.34 to 2.35 Å. Se1, Se6, Se7, Se10 and Se12 have 1 P at 2.16 to 2.17 Å and 3 Cs at 3.70 to 4.26 Å. Se2 has 1 P at 2.35 Å, 1 Ge at 2.41 Å (P–Se–Ge 94°) and 1 Cs at 4.17 Å. Se3 and Se9 have 1 P at 2.16 to 2.17 Å and 2 Cs at 3.91 to 4.23 Å. Se4 has 1 P at 2.36 Å, 1 Ge at 2.43 Å (P–Se–Ge 101°) and 2 Cs at 4.00 and 4.51 Å. Se5 has 1 P at 2.36 Å, 1 Ge at 2.41 Å (P–Se–Ge 96°) and 3 Cs (1 at 4.19, 1 at 4.49 and 1 at 4.53 Å). Se8 has 1 P at 2.15 Å and 3 Cs (1 at 3.83, 1 at 4.36 and 1 at 4.39 Å). Se11 has 1 P at 2.36 Å, 1 Ge at 2.42 Å (P–Se–Ge 102°) and 2 Cs at 4.01 and 4.47 Å. The shortest Cs–P distance is 4.36 Å.", "DFT ends in this structure from a learned potential's guess, which lay near the starting structure.", "Formation energy: −0.569 eV per atom, from bcc Cs (space group Im-3m), Ge (space group Fd-3m), black P (space group Cmce; measured enthalpies usually start from red P or else from white P, which lies higher) and trigonal Se (space group P3_121).", "Magnetism: no moments survive from a start with parallel spins.", "Band gap (RPBE): 1.57 eV, direct, at Γ."]}, "run_times": {"this_calculation": ["The learned potential PET-MAD, first guess at the structure, which DFT may not use (84 atoms): 18 s on 4 vCPUs (Intel Xeon).", "RPBE single point (84 atoms, 6 k-points, spin-polarised): 67 s on 16 vCPUs (AMD EPYC).", "RPBE relaxation, 3 runs (84 atoms): from 1.7 min (4 k-points, 7 steps) to 5.8 min (6 k-points, 11 steps) on 16 vCPUs (AMD EPYC), summing to 9.4 min.", "RPBE single point with band energies, 2 runs (84 atoms, 4 k-points): 2.4 min (bands at 8 k-points) and 3.0 min (bands at 16 k-points) on 16 vCPUs (Intel Xeon).", "Together these used 4.3 vCPU-hours."]}}